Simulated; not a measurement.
{"formula": "Ag3(PF6)F2", "space_group": "C222", "property": "electronic permittivity and Born charges", "method": {"name": "HSE06 perturbation theory, with the ions held, on the structure from r²SCAN+rVV10", "program": "dft", "known_error": "In our tests of HSE06 on 19 crystals without moments, the electronic permittivity was typically 2% from the measured one, and at worst 35% too low."}, "notes": ["The indices and the reflectance, at normal incidence, hold well below the gap and above the vibrations, and the polarisability is by Clausius and Mossotti's relation. A single permittivity is a mean over directions, and the single index and the reflectance follow from the mean electronic permittivity. The principal indices are listed lowest first, and the birefringence is their spread.", "Tensors have x along a and y in the plane of a and b, and a Born tensor is that of the atom at its site's listed position, with a row for each direction of the field. An element's sites are numbered in the structure's order.", "The remaining notes are on the crystal's structure and ground state.", "r²SCAN+rVV10 puts Cu's and Ag's filled d levels too high, so such a compound's gap is typically 1 to 2 eV too narrow, and can close."], "caution": "Some of these results are doubtful; see the notes after them.", "structure": {"cell": {"a": 5.476, "b": 7.433, "c": 8.818}, "sites": [["Ag", "2a", 0, 0, 0], ["Ag", "4k", 0.25, 0.25, 0.7929], ["P", "2d", 0, 0, 0.5], ["F", "4g", 0, 0.2865, 0], ["F", "4h", 0, 0.2149, 0.5], ["F", "8l", 0.2099, -0.0032, 0.6307]], "relaxed_in": "r²SCAN+rVV10", "starting_structure": "a calculated one from the Alexandria database"}, "values": {"electronic_permittivity": 2.32, "refractive_index": 1.52, "principal_refractive_indices": [1.508, 1.521, 1.543], "birefringence": 0.035, "reflectance_below_the_gap": 0.043, "electronic_polarisability_Å3_per_formula_unit": 13.1, "electronic_permittivity_tensor": [[2.27, 0, 0], [0, 2.31, 0], [0, 0, 2.38]], "born_charges_e": [{"site": "Ag1", "mean": 1.03, "tensor": [[0.92, 0, 0], [0, 1.64, 0], [0, 0, 0.54]]}, {"site": "Ag2", "mean": 1.25, "tensor": [[1.14, 0.04, 0], [0.09, 1.01, 0], [0, 0, 1.61]]}, {"site": "P", "mean": 4.14, "tensor": [[3.8, 0, 0], [0, 3.76, 0], [0, 0, 4.85]]}, {"site": "F1", "mean": -1.04, "tensor": [[-1.15, 0, 0.56], [0, -1.08, 0], [0.26, 0, -0.89]]}, {"site": "F2", "mean": -0.88, "tensor": [[-0.61, 0, -0.09], [0, -1.18, 0], [-0.06, 0, -0.85]]}, {"site": "F3", "mean": -0.96, "tensor": [[-0.87, -0.05, -0.34], [-0.14, -0.73, -0.26], [-0.43, -0.16, -1.28]]}]}, "ground_state": {"method": "r²SCAN+rVV10", "program": "dft", "energy_above_hull_meV_per_atom": 115, "magnetic_order": "none"}, "notes_on_the_results": {"notes": ["The structure's stability wasn't tested in HSE06. In r²SCAN+rVV10 a vibration at Γ is imaginary, at 55i cm⁻¹.", "The remaining notes are on the crystal's structure and ground state.", "The crystal's relaxation moved far from the starting structure.", "The crystal's strongest bonds, judged by their lengths, formed layers before its relaxation, and now form a three-dimensional network."]}, "run_times": {"this_property": ["HSE06 single point (12 atoms, 24 k-points): 11 s on 16 vCPUs (AMD EPYC).", "HSE06 DFPT permittivity and Born charges with their ground state (12 atoms, 24 k-points, further k-points of its own for the field's response): 50 s on 16 vCPUs (AMD EPYC).", "Together these used 16 vCPU-minutes."]}}